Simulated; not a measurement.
{"film": "amorphous In–Ga–Zn oxide (In:Ga:Zn = 3:1:1)", "defect": "one H in an oxygen vacancy", "series": "Single H atoms in oxygen vacancies in amorphous In–Ga–Zn oxide (In:Ga:Zn = 3:1:1), from site to site", "method": "Plane-wave PAW DFT in our DFT code, at the one k-point (¼, ¼, ¼) and at the film's own fixed lattice. r²SCAN found the structures, with the middle of a smooth cutoff at 330 eV in the searches and then at 540 eV. HSE06, DD-PBE0 and HISS are single points at those structures, at 510 eV. DD-PBE0 has 1/ε∞ = 0.26 of exact exchange, by the film's calculated ε∞, and HISS is a double range-separated hybrid. An even number of electrons was relaxed without spin, and then tested for a lower magnetic state in r²SCAN, but in the hybrids only at saddles with a narrow gap. \"HSE06, relaxed\" is no single point, but has each structure converged again in HSE06. At each charge DFT relaxed starting structures about the site, and for a full shell that stayed there a learned potential proposed more. The lowest form at the site was taken, which needn't be the lowest in the cell. Where hops were searched, it then settled, step by step, into any lower minimum that it reaches with its electrons kept, either over less than 0.2 eV or, if that minimum is no hop away, by a way no higher than its lowest hop. Values are for the settled form unless they say otherwise. Only forms with the H on metal were searched, and a hydroxyl beside trapped electrons may lie lower. Further electrons count as the defect's if a metal within 4.2 Å of the H has a good share of them, so their trap may be a new bond beside it. Some starts at −1 moved metals or an O by 1 to 3 Å to make room for one, and how fast such a form arises is unknown. The learned potential followed up only the first round of those starts, and only where that gave a new or lower form. A formation energy has the Fermi level at the conduction edge, counts O from ½O₂ and H from ½H₂ at rest, and has Kumagai and Oba's correction for a charge's images. A level (q/q′) is the Fermi level at which those charges tie. Levels are counted from the same method's conduction edge in the perfect cell, with its atoms at rest, so a negative one is in the gap and a positive one in the band. That edge is at Γ, from a 2×2×2 mesh. Electrons that spread over more than a quarter of the atoms are the band's, and give no value. Atoms' shares and charges, lengths and harmonic wavenumbers are r²SCAN's. A free energy adds the ideal gas and three modes for each atom that comes or goes, and no other change in the film's vibrations or edges. To see whether the glass itself had relaxed, each full shell's form was undone, with any missing O put back in the best of up to 25 holes. A form one hop away wasn't, and may include such a gain. It's the end of one of the lowest few hops, and others may end lower. In, Ga and Zn count as bonded to O within 2.65, 2.35 and 2.5 Å, and to H within 2.45, 2.2 and 2.25. A bond to O is broken or made if it passes that by 0.15 Å on both sides. Coordinates are in Å from the O, the vacant site, the H or the middle of two H.", "film's_making": "The film is modelled by 8 cubic, periodic and stoichiometric cells of 168 atoms, with no surface and no hydrogen of their own. A learned potential cooled each from a melt, at 10 K/ps from 1,900 to 700 K, at no pressure. r²SCAN relaxed the cells to zero pressure, though a cube keeps a shear stress of about 1 GPa, and aged them: it put a vacancy (neutral, and +2) or a proton at each O, or a hydride beside each metal atom, relaxed, undid that and relaxed again, and kept any form that was over 0.04 eV lower with no O–O or metal–metal bond. A wider search can still find lower ones. A sputtered or ALD film isn't made so, and its structure may differ.", "known_errors": "At 34 sites r²SCAN's search was repeated with twice the effort and another seed. Of their 60 forms, 49 kept their energy within 0.05 eV. Seven came out lower, by up to 0.4 eV (about 30% of r²SCAN's gap), and four higher, by up to 0.75. Forms in five compositions were relaxed again in cells eight times as large, in r²SCAN at the lower cutoff and with no new search. Some bare vacancies then gave their electrons to the band, and fell by 0.4 to 1.5 eV (30% of r²SCAN's gap or more), so the small cell can hold forms that a film wouldn't. They were all three neutral ones whose filled level lay within 0.3 eV of the conduction edge, three of 13 from there to 0.7, and seven of nine at +1 within 0.6, but none of 13 deeper forms. With electrons kept at the defect, 39 levels moved by 0.05 eV (root mean square; 4% of that gap), and 81 formation energies by 0.06, but 20 others, in which more than five atoms move over 0.5 Å, by 0.18 (15%). At the same structures, 16 r²SCAN levels differed in VASP by 0.04 eV, and 40 formation energies by 0.07 (root mean squares; 3 and 5% of the gap). From each method's conduction edge, 29 levels lay on average 0.57 eV higher in r²SCAN than in the RPA with G₀W₀'s edge, and 0.40 higher in HSE06 (19 and 14% of G₀W₀'s gap). DD-PBE0's and HISS's differed from the RPA's by 2 and 5% of it (root mean squares), though their gaps are 17% wider. Those tests were made before starts that rearrange the film were added at −1. With about twice the starts, that form's energy then stayed within 0.05 eV at 11 of 16 sites, fell at two, by up to 0.7 eV (about half of r²SCAN's gap), and rose at three, by up to 0.5. In cells eight times as large, 20 forms with two electrons trapped beside one H were relaxed again too. Five of the nine whose filled level lay over r²SCAN's conduction edge or within 0.3 eV of it gave them to the band, but none of 11 deeper ones. With their electrons kept, their levels moved by 0.05 eV (root mean square; 3% of r²SCAN's gap). ", "lab_check": "We found no measured thermodynamic level or formation energy of this defect in an amorphous film, so those and their trends with composition are unchecked. In crystalline ZnO, r²SCAN makes H on an O site a shallow donor, as is observed. Five of hydrogen's harmonic wavenumbers in crystalline ZnO and In₂O₃ were 5.3% from measured ones in r²SCAN (root mean square, with the stretches' anharmonicity taken out), which just misses our bar of 5%. This defect's two were 8% low and 5% high. HSE06's gap of amorphous InGaZnO₄ is 21% under measured ones, and DD-PBE0's and HISS's are 8 to 9% over.", "cell": {"atoms": "In42 Ga14 Zn14 O98", "side_Å": 12.97, "film's_density_g/cm³": 6.27}, "site": "cell 8, site 148 (InGa2), an O that was chosen at random, apart from its cell's others", "that_O_in_the_perfect_film": {"its_metals_(and_how_many_O_each_has)": "Ga at 1.85 Å (5 O), Ga at 1.95 Å (6 O), In at 2.16 Å (5 O)", "Bader_charge_e": -1.3, "electron's_potential_energy_over_the_mean_at_O_eV": 0.75, "atoms_within_3.5_Å_xyz": "O 0.00 0.00 0.00; Ga -1.16 1.21 0.79; Ga -0.64 -0.01 -1.84; In 1.52 -1.38 0.66; O -2.14 -1.01 -1.19; O -1.37 2.05 -1.03; O 1.04 1.03 -2.39; O -1.05 0.63 2.67; O 2.98 0.14 0.25; O 0.27 -3.01 0.02; O 0.22 -1.71 -2.51; O 1.38 2.79 0.20; O -3.10 0.78 1.02; O 1.82 -1.03 2.68; In 2.96 -0.03 -1.84"}, "cell's_gap_eV": {"r²SCAN": 0.95, "HSE06": 2.0, "DD-PBE0": 2.79, "HISS": 2.9, "HSE06, relaxed": 2.06}, "calculated_static_permittivity_in_the_correction": 13.9, "charges": [{"charge": "+1", "starting_structures": "28", "hydrogen_is": "H on metal", "hydrogen": [{"nearest_O_Å": 2.614, "its_metals": "Ga at 1.58 Å (4 O)", "Bader_charge_e": -0.41}], "from_the_chosen_site_Å": 0.44, "film's_change": {"furthest_move": "In by 0.61 Å", "move_over_0.5_Å": "1 In", "bonds_made": "1 In–O"}, "atoms_within_3.5_Å_xyz": "H 0.00 0.00 0.00; Ga -1.14 1.01 0.41; Ga -0.65 -0.08 -2.48; O -1.24 1.73 -1.52; O -1.88 -1.07 -1.48; O -1.08 0.49 2.37; O 2.82 -0.14 -0.16; In 1.97 -2.00 0.45; O 1.44 2.60 -0.19; O 1.06 0.83 -2.77; O -3.06 0.57 0.61; O -1.17 2.79 1.01; O 0.38 -3.15 -0.38; O 1.90 -1.25 2.37; O 0.28 -1.82 -2.95; In 0.76 0.19 3.39", "H's_wavenumbers_cm⁻¹": [1769, 788, 614], "formation_energy_eV": {"r²SCAN": 2.01, "HSE06": 1.97, "DD-PBE0": 2.31, "HISS": 2.5, "HSE06, relaxed": 1.98}, "of_which_the_images'_correction_in_r²SCAN_eV": 0.08, "to_add_for_a_free_energy_eV": {"note": "Those two gases can't be in equilibrium together. In H₂, water sets a far lower potential for O, which wasn't calculated."}}, {"charge": "0", "starting_structures": "2, of which 2 gave electrons to the conduction band", "no_form": "r²SCAN found none here, and the hybrids weren't tried."}, {"charge": "−1", "starting_structures": "96, of which 81 gave electrons to the conduction band, 1 went to another place or bonding and 4 trapped their charge elsewhere in the film", "hydrogen_is": "H on metal", "hydrogen": [{"nearest_O_Å": 2.431, "its_metals": "Ga at 1.52 Å (3 O)", "Bader_charge_e": -0.35}], "trapped_electrons": {"of_the_highest_filled_level": "Ga with 3 O has 23% (and gains 0.78 e), In with 5 O has 13% (and gains 0.40 e)", "closest_of_those_metals": "Ga–In at 2.68 Å, against 3.43 in the perfect film"}, "from_the_chosen_site_Å": 0.72, "film's_change": {"furthest_move": "O by 3.80 Å", "move_over_0.5_Å": "9 O, 4 In, 2 Zn and 1 Ga", "bonds_broken": "3 In–O and 2 Ga–O", "bonds_made": "7 In–O and 2 Zn–O"}, "atoms_within_3.5_Å_xyz": "H 0.00 0.00 0.00; Ga -1.04 0.49 1.00; O -1.38 -1.73 -1.02; Ga -0.17 -1.00 -2.22; O 1.48 2.22 0.00; O 1.39 0.03 -2.37; O -0.79 -0.03 2.79; O -1.15 2.30 1.38; O 2.94 -0.64 0.28; O -2.87 -0.09 1.19; In 0.31 2.85 -1.72; Ga -2.05 1.65 -2.16; O -1.34 0.07 -3.13", "H's_wavenumbers_cm⁻¹": [2029, 684, 520], "trapped_electrons'_Kohn–Sham_level_eV": {"r²SCAN": -0.28, "HSE06": -0.87, "DD-PBE0": -1.6, "HISS": -1.45, "HSE06, relaxed": -0.96}, "formation_energy_eV": {"r²SCAN": 5.23, "HSE06": 4.77, "DD-PBE0": 4.43, "HISS": 4.57, "HSE06, relaxed": 4.74}, "of_which_the_images'_correction_in_r²SCAN_eV": 0.03, "to_add_for_a_free_energy_eV": {"note": "Those two gases can't be in equilibrium together. In H₂, water sets a far lower potential for O, which wasn't calculated."}}], "level_(+1/−1)_from_the_conduction_edge_eV": {"r²SCAN": 1.61, "HSE06": 1.4, "DD-PBE0": 1.06, "HISS": 1.04, "HSE06, relaxed": 1.38}, "stable_charge_at_the_conduction_edge,_before_any_hop": {"r²SCAN": "+1", "HSE06": "+1", "DD-PBE0": "+1", "HISS": "+1", "HSE06, relaxed": "+1"}, "those_methods_agree_on_it": true, "formation_energy_of_this_site's_vacancy_with_no_H,_before_any_settling_elsewhere,_by_charge_eV": {"+2": {"r²SCAN": 1.12, "HSE06": 1.14, "DD-PBE0": 1.83, "HISS": 1.98, "HSE06, relaxed": 1.19}, "0": {"r²SCAN": 3.75, "HSE06": 3.54, "DD-PBE0": 3.58, "HISS": 4.03, "HSE06, relaxed": 3.52}}, "energy_of_filling_it_from_H₂,_for_each_H,_with_electrons_at_the_conduction_edge_eV": {"from charge 0 to +1": {"r²SCAN": -1.74, "HSE06": -1.57, "DD-PBE0": -1.27, "HISS": -1.53, "HSE06, relaxed": -1.54}, "from charge +2 to +1": {"r²SCAN": 0.89, "HSE06": 0.83, "DD-PBE0": 0.48, "HISS": 0.51, "HSE06, relaxed": 0.79}}, "notes": ["At charge −1, in r²SCAN, the highest filled level lies over the conduction edge or within 0.3 eV of it, so in a larger cell the band may take its electrons.", "At charge −1, the film doesn't go back once the defect is undone, but in r²SCAN stays 0.16 eV over where it began."], "note_on_the_runs": "A run of rough relaxations has up to four, with the time of all and the steps of the longest.", "run_times": ["rough r²SCAN relaxations of a search, in our DFT code, 13 runs (168 atoms): 62 to 392 s each on 8 vCPUs (AMD EPYC).", "relaxations with a learned potential, and not DFT (168 atoms): 6 s on one shared H100.", "rough r²SCAN relaxations of a search, in our DFT code, 39 runs (168 atoms): 164 to 1,932 s each on 4 vCPUs (AMD EPYC, AMD EPYC 9755, Intel Xeon).", "r²SCAN relaxation and single point, in our DFT code, 4 runs (168 atoms): 268 to 329 s each on 8 vCPUs (AMD EPYC, AMD EPYC 9755).", "single points in HSE06, DD-PBE0, HISS, with the search for lower states, in our DFT code, 2 runs (168 atoms): 39 s each on one H200.", "HSE06 relaxation and single point, in our DFT code, 2 runs (168 atoms): 23 to 30 s each on one H200.", "r²SCAN force constants by finite differences, in our DFT code, 3 runs (168 atoms): 231 to 323 s each on 8 vCPUs (AMD EPYC, AMD EPYC 9755).", "single points in HSE06, DD-PBE0, HISS, with the search for lower states, in our DFT code (168 atoms): 57 s on one H100.", "HSE06 relaxation and single point, in our DFT code (168 atoms): 37 s on one H100.", "the molecule O₂ in each method, in our DFT code (2 atoms): 46 s on one H200.", "the molecule H₂ in each method, in our DFT code (2 atoms): 46 s on one H200.", "single points in r²SCAN, HSE06, DD-PBE0, HISS, with the search for lower states, in our DFT code (168 atoms): 119 s on one H200.", "single points in HSE06, with the search for lower states, in our DFT code (168 atoms): 42 s on one H200."]}